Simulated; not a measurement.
{"formula": "Ti3Co4Ge2Si2", "space_group": "Immm", "property": "magnetic ground state among collinear orders", "method": {"name": "r²SCAN", "program": "dft", "known_error": "On metals of V to Ni other than oxides and halides in our tests, it told rightly whether a magnet has a net moment or is an antiferromagnet in 82 of 96, made strong magnets' net moments 14% too large on average, and gave moments to 13 of 22 that have no magnetic order. Its competing phases and elements may have used any of our builds. Put on one zero, their energies agreed within 0.13 meV per atom in nine of ten, but about one magnetic run in fifty ended in another state."}, "notes": ["The moments are spins alone, and a site's is that within a sphere whose radius is about 0.4 of its atom's shortest bond.", "A label such as Ti1 counts that element's sites, in the structure's order.", "r²SCAN puts the magnetic metals Cr, Fe and Co too low in energy beside many of their compounds, so one that has been made can seem unstable, most of all where that element is among its competing phases.", "Plain r²SCAN's moments in the antiferromagnetic metals that we tested were about right where the measured ones are large, but 1 to 2 μB too high where those are about 2 μB or less. Plain r²SCAN also gives moments, small or large, to many metals that have no magnetic order."], "caution": "Some of these results are doubtful; see the notes after them.", "structure": {"cell": {"a": 3.67, "b": 6.36, "c": 12.332}, "sites": [["Ti", "2a", 0, 0, 0], ["Ti", "4j", 0.5, 0, 0.3712], ["Co", "8l", 0, 0.3016, 0.3207], ["Ge", "4h", 0, 0.2008, 0.5], ["Si", "4i", 0, 0, 0.2175]], "relaxed_in": "r²SCAN", "starting_structure": "a guess, made by putting other elements into a known structure and scaling its cell"}, "values": {"magnetic_order": "antiferromagnetic", "kind_of_order_is_decided_in_this_method": false, "net_moment_μB_per_formula_unit": 0.0, "site_moments_μB": {"Ti1": [0.32, -0.32], "Ti2": [0.03, -0.03, 0.0], "Co": [0.77, -0.77, 0.72, -0.72, 0.63, -0.63]}, "list_of_orders": [{"order": "the ground state's order (spins opposed in none of the Co–Co pairs at 2.53 Å, 1/4 at 2.61 Å and all of the Co–Ti1 pairs at 3.14 Å)", "energy_meV_per_magnetic_atom": -2.4}, {"order": "parallel spins", "energy_meV_per_magnetic_atom": 0}, {"order": "spins opposed in none of the Co–Co pairs at 2.53 Å, all at 2.61 Å and all of the Co–Ti1 pairs at 3.14 Å", "energy_meV_per_magnetic_atom": 12.6}, {"order": "spins opposed in all of the Co–Co pairs at 2.53 Å and none at 2.61 Å (no moment on Ti and 0.5 μB on Co)", "energy_meV_per_magnetic_atom": 16.9}]}, "ground_state": {"method": "r²SCAN", "program": "dft", "energy_above_hull_meV_per_atom": 17}, "notes_on_the_results": {"notes": ["By their coarse meshes of k-points, the list's energies can be several meV off.", "The magnetic order is undecided, since the lowest states are too close to rank with confidence. One of them has a net moment of 1.9 μB per formula unit, and the values are for another. Spins are parallel out to 2.52 Å, and opposed in 1/4 of the Co–Co pairs at 2.62 Å and in none at 3.67 Å.", "This is the lowest state found from 12 collinear starts. The list's distances and energies, per Co, are from rougher runs with fewer k-points, on the structure relaxed from parallel spins. With the two compared states relaxed and with the full k-points, this state lies 2.9 meV per Co below parallel spins. The list leaves out further states, from +19.1 up."]}}